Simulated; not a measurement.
{"formula": "SrLaAuSe3", "space_group": "P2_1/m", "property": "Bader charges", "method": {"name": "r²SCAN+rVV10, with Bader's analysis of the density", "program": "our DFT code", "known_error": "In our tests on over 100 crystals, our DFT code's and VASP's mean charges of an element differed by 0.01 e in the median, and by about 0.3 e at most, in perchlorates, where our DFT code's match a calculation with all the electrons."}, "notes": ["Sites are numbered by element in the order of the structure's list, and are given only where an element's atoms differ by 0.05 e or more.", "A Bader charge is not an oxidation state: in a salt it's usually smaller, and in an alloy it also counts how the atoms share the space.", "Our own script averages the atoms' charges, and gives any maximum of the density on a bond between two like atoms of a non-metal or metalloid to those atoms.", "The values leave out spin–orbit coupling."], "caution": "The crystal's structure or ground state is in some doubt; see the notes after the results.", "values": {"mean_charges_e": {"Sr": 1.52, "La": 1.82, "Au": -0.16, "Se": -1.06}, "charges_of_unlike_sites_e": {"Se1": -1.05, "Se2": -1.32, "Se3": -0.82}, "mean_basin_volumes_Å3": {"Sr": 19.6, "La": 21.3, "Au": 23.1, "Se": 33.9}}, "structure": {"cell": {"a": 8.062, "b": 4.226, "c": 10.018, "beta": 103.92}, "sites": [["Sr", "2e", 0.2562, 0.25, 0.2966], ["La", "2e", 0.7035, 0.25, 0.1599], ["Au", "2e", 0.1081, 0.25, 0.586], ["Se", "2e", 0.0323, 0.25, 0.8274], ["Se", "2e", 0.5672, 0.25, 0.8534], ["Se", "2e", 0.7088, 0.25, 0.4618]], "relaxed_in": "r²SCAN+rVV10", "starting_structure": "a calculated one from the Open Quantum Materials Database"}, "ground_state": {"method": "r²SCAN+rVV10", "program": "our DFT code", "energy_above_hull_meV_per_atom": 99, "magnetic_order": "none"}, "notes_on_the_results": {"notes": ["The remaining notes are on the crystal's structure and ground state.", "Started from a learned potential's guess instead, DFT relaxes the crystal into another form, with space group P2_1/m and 27.81 Å³ per atom, which is 4 meV per atom lower.", "In r²SCAN+rVV10, a gap as narrow as this crystal's is often half the real one, or less."]}, "run_times": {"this_property": ["Our DFT code, r²SCAN+rVV10 single point with Bader charges (12 atoms, 120 k-points): 16 s on 16 vCPUs (AMD EPYC)."]}}